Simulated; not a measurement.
{"formula": "Ba2Bi3", "space_group": "Pnna", "property": "relaxed structure and formation energy", "method": {"name": "r²SCAN+rVV10", "program": "our DFT code"}, "notes": ["A learned potential took the relaxation's first steps, and DFT finished it. No distortion of lower symmetry was looked for, except any that an order of spins or orbitals brings, so the crystal may be unstable against one.", "The hull is built from a list of measured and predicted phases of these elements, in the same method. Most of those were relaxed by a learned potential and then loosely by DFT, which in a few left the potential's cell as it was.", "Without spin–orbit coupling, which lowers free atoms of Tl, Pb, Bi and Po, the cohesive energy is too high.", "The states at the Fermi level are averaged over about 0.1 eV.", "A label such as Ba1 counts that element's sites, in the structure's order.", "The formation energy is relative to bcc Ba and rhombohedral Bi."], "values": {"formation_energy_eV_per_atom": -0.937, "energy_above_hull_meV_per_atom": 16, "cohesive_energy_eV_per_atom": 3.36, "band_gap_eV": 0.0, "states_at_fermi_level_per_eV_per_atom": 0.29, "unenhanced_sommerfeld_coefficient_mJ_per_K2_per_mol_of_atoms": 0.69, "density_g_per_cm3": 7.65, "volume_Å3_per_atom": 39.16, "magnetic_order": "none", "formation_energy_with_spin_orbit_eV_per_atom": -0.95, "band_gap_with_spin_orbit_eV": 0.0, "states_at_fermi_level_with_spin_orbit_per_eV_per_atom": 0.31, "dimensions_of_bonding": 3, "is_polar": false, "nearest_neighbours_Å": {"Bi–Bi": 3.07, "Ba–Bi": 3.57}, "neighbours": {"Ba1": "10 Bi at 3.58 to 4.21 Å", "Ba2": "8 Bi at 3.57 to 3.71 Å", "Bi1": "2 Bi at 3.30 Å and 6 Ba (2 at 3.60, 2 at 3.66 and 2 at 3.71 Å)", "Bi2": "2 Bi at 3.07 and 3.30 Å and 6 Ba at 3.57 to 4.21 Å [1 more Bi at 3.77 Å]"}, "lowest_mixture_of_other_formulas": [{"formula": "Ba3Bi5", "space_group": "Fdd2", "share_of_atoms": 0.832, "formation_energy_eV_per_atom": -0.898, "structure_is_from": "Alexandria"}, {"formula": "Ba11Bi10", "space_group": "Immm", "share_of_atoms": 0.168, "formation_energy_eV_per_atom": -1.142, "structure_is_by_analogy": true}], "energy_above_that_mixture_meV_per_atom": 2}, "measured": ["Measured on Ba2Bi3 (Immm): band gap 0 eV (a metal, no gap).", "Measured on Ba2Bi3 (phase not stated): band gap 0 eV (a metal, no gap).", "Measured on Ba2Bi3 (Immm): volume 38.43 Å³/atom (293 K, diffraction)."], "structure": {"cell": {"a": 16.287, "b": 7.008, "c": 6.862}, "sites": [["Ba", "4c", 0.25, 0, 0.0483], ["Ba", "4d", 0.001, 0.25, 0.25], ["Bi", "4d", 0.4236, 0.25, 0.25], ["Bi", "8e", 0.1583, 0.05, 0.5659]], "relaxed_in": "r²SCAN+rVV10", "before_relaxation": {"source": "a guess, made by putting other elements into another crystal's structure, and relaxing or resizing it with learned potentials", "space_group": "Pnna", "cell": {"a": 16.393, "b": 7.019, "c": 6.872}, "sites": [["Ba", "4c", 0.25, 0, 0.0475], ["Ba", "4d", 0.0016, 0.25, 0.25], ["Bi", "4d", 0.4232, 0.25, 0.25], ["Bi", "8e", 0.1585, 0.0509, 0.5662]]}}, "notes_on_the_results": {"notes": ["The values with spin–orbit coupling rest on a further run, with no atom moved. All the others leave it out. In our tests on six compounds, our DFT code and VASP differed by 0.01 eV per atom on average in the coupling's effect on the formation energy. The coupling's change in the states at the Fermi level is only rough, above all near a band's edge, since its tetrahedra aren't corrected for the bands' curvature.", "The crystal lies 16 meV per atom above another structure of this formula, a measured one (COD 4311686) in space group Immm. That structure has a formation energy of −0.952 eV per atom and 38.5 Å³ per atom, and is listed with 5 atoms in its primitive cell. On its own mesh of k-points, that structure's gap is zero in r²SCAN+rVV10.", "The relaxed crystal is itself among the listed phases, one built by analogy with a form of Sr₂Bi₃.", "No moments survive from a start with parallel spins.", "Its electrons could fill whole bands, but these overlap the next by at least 1.08 eV."], "on_the_method": {"known_error": "On compounds with a large volume per atom in our tests, it missed measured formation enthalpies by 0.06 eV per atom and volumes by 1.7% on average. Its competing phases and elements may have used any of our builds. Put on one zero, their energies agreed within 0.13 meV per atom in nine of ten, but about one magnetic run in fifty ended in another state."}}, "run_times": {"relaxation_and_ground_state": ["The learned potential PET-MAD, first guess at the structure, which DFT may not use (20 atoms): 9 s on 4 vCPUs (AMD EPYC).", "Our DFT code, r²SCAN+rVV10 single point, 3 runs (20 atoms): from 13 s (48 k-points, light settings) to 39 s (48 k-points, spin-polarised, light settings) on 16 vCPUs (Intel Xeon), summing to 70 s.", "Our DFT code, r²SCAN+rVV10 relaxation, 2 runs (20 atoms): 36 s (147 k-points, 2 steps) and 43 s (60 k-points, 8 steps) on 16 vCPUs (Intel Xeon).", "Our DFT code, r²SCAN+rVV10 single point with band energies (20 atoms, 60 k-points, bands at 84 k-points): 42 s on 16 vCPUs (Intel Xeon).", "Our DFT code, r²SCAN+rVV10 single point with density of states (20 atoms, 24 k-points, 192-point k-mesh for the density of states): 48 s on 16 vCPUs (Intel Xeon).", "Our DFT code, r²SCAN+rVV10+SOC single point with density of states (20 atoms, 24 k-points, 192-point k-mesh for the density of states): 95 s on 16 vCPUs (Intel Xeon).", "Together these used 90 vCPU-minutes."]}}